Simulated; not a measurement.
{"formula": "La5CuTi2O7S5", "space_group": "Pnma", "property": "effective masses", "method": {"name": "r²SCAN without spin–orbit coupling or phonons, as the bare bands' conductivity masses, averaged over each edge's carriers at 300 K", "program": "The DFT code and BoltzTraP2 26.3.1"}, "notes": ["A carrier's mass is the harmonic mean over directions.", "The distance to the next band is the least at one k-point, among the states within 0.1 eV of the edge.", "A density-of-states mass gives the effective density of states at 300 K, and can lie under the conductivity mass where a band isn't parabolic.", "Values are capped at 50 mₑ. A heavier mass is only rough, and the interpolation's noise can make it far too light.", "Coordinates of k are in the reciprocal axes of the conventional cell.", "The remaining notes are on the crystal's structure and ground state.", "r²SCAN puts Cu's and Ag's filled d levels too high, so such a compound's gap is typically 0.8 to 1.5 eV too narrow, and can close."], "caution": "Some of these results are doubtful; see the notes after them.", "values": {"electron_mass_mₑ": 3.4, "electron_masses_by_direction_mₑ": {"along b": 1.1, "along a": "over 50", "along c": "over 50"}, "electron_density_of_states_mass_mₑ": 9.2, "effective_density_of_conduction_states_at_300_K_per_cm3": 7e+20, "conduction_bottom_at": "Γ", "distance_to_the_next_conduction_band_eV": 0.0, "hole_mass_mₑ": 3.3, "hole_masses_by_direction_mₑ": {"along b": 1.3, "along a": 16, "along c": 18}, "hole_density_of_states_mass_mₑ": 3.0, "effective_density_of_valence_states_at_300_K_per_cm3": 1.3e+20, "valence_top_at": "Γ", "distance_to_the_next_valence_band_eV": 0.0}, "structure": {"cell": {"a": 19.443, "b": 3.956, "c": 18.247}, "sites": [["La", "4c", 0.0124, 0.25, 0.1222], ["La", "4c", 0.1063, 0.25, 0.4999], ["La", "4c", 0.1953, 0.25, 0.2109], ["La", "4c", 0.318, 0.25, 0.4692], ["La", "4c", 0.4595, 0.25, 0.8029], ["Cu", "4c", 0.3578, 0.25, 0.1452], ["Ti", "4c", 0.1226, 0.25, 0.8267], ["Ti", "4c", 0.3032, 0.25, 0.8852], ["O", "4c", 0.0292, 0.25, 0.8067], ["O", "4c", 0.0737, 0.25, 0.2452], ["O", "4c", 0.2001, 0.25, 0.4021], ["O", "4c", 0.2051, 0.25, 0.8909], ["O", "4c", 0.325, 0.25, 0.7898], ["O", "4c", 0.3798, 0.25, 0.3422], ["O", "4c", 0.3938, 0.25, 0.9224], ["S", "4c", 0.0684, 0.25, 0.9671], ["S", "4c", 0.1722, 0.25, 0.7081], ["S", "4c", 0.2806, 0.25, 0.0457], ["S", "4c", 0.3699, 0.25, 0.6188], ["S", "4c", 0.4684, 0.25, 0.0944]], "relaxed_in": "r²SCAN", "starting_structure": "a measured one from the Crystallography Open Database"}, "ground_state": {"method": "r²SCAN", "program": "dft", "energy_above_hull_meV_per_atom": 0, "magnetic_order": "none"}, "notes_on_the_results": {"notes": ["Electrons, whose edge lies at Γ: 1.12 mₑ along b, over 350 along a and over 350 along c, with a harmonic mean of 3.35. Their density-of-states mass, with all bands and valleys, is 9.16 mₑ. At the edge's own wavevector, the next band lies 0.01 eV higher. Among the states within 0.1 eV of the edge, that vertical distance falls to zero.", "HSE06 puts the conduction bottom near k = (0.5, 0.14, 0.5), so the electrons' masses may differ from these."], "on_the_method": {"known_error": "We have no test on bands as narrow as its electrons' and holes', whose masses depend strongly on the functional, and whose real carriers often hop as small polarons."}}, "run_times": {"this_property": ["r²SCAN single point with band energies, 8 runs (80 atoms, 8 k-points): from 16 s (bands at 1 k-point) to 6.7 min (bands at 160 k-points) on 16 vCPUs (AMD EPYC), summing to 30 min.", "BoltzTraP2, band interpolation and Boltzmann transport (80 atoms, 28 bands, 203 irreducible k-points): 6 s on 4 vCPUs (AMD EPYC).", "Together these used 8.1 vCPU-hours."]}}